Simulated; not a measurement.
{"formula": "FeGe", "space_group": "P6/mmm", "property": "a calculation that gave no result", "of": "relaxed structure and ground state", "method": {"name": "r²SCAN-L", "program": "VASP 6.6.1", "in_general": "The crystal is relaxed with density functional theory in VASP, a plane-wave PAW code, using r²SCAN-L, a meta-GGA functional that takes the density's Laplacian in place of the orbitals' kinetic energy, with spin. DFT starts from a learned potential's guess (PET-MAD or PET-OMat) where that lies near the starting structure, and from the starting structure too where the guess goes far. A few collinear magnetic orders are tried wherever a moment survives, and the relaxation keeps the starting symmetry unless such an order lowers it. All this is at 0 K, for perfectly ordered crystals, without zero-point energy, spin–orbit coupling, a Hubbard U or long-range dispersion forces. VASP gives the energies, forces and stresses, and our own optimiser moves the atoms and the cell, with the stress corrected for the finite cutoff. With moments it converges badly in VASP at these settings. In our tests on 16 small magnets a tenth of its runs failed, and only four crystals had a result after four or more hours on 16 CPUs. Four elements that it doesn't take here converged in it to energies that seem too low by over 0.1 eV per atom, and a compound could do the same."}, "notes": ["Its times may leave out other runs that it had begun."], "structure": {"relaxed_in": null, "starting_structure": "a calculated one from the Materials Project", "before_relaxation": {"space_group": "P6/mmm", "cell": {"a": 4.998, "c": 4.116}, "sites": [["Fe", "3f", 0.5, 0, 0], ["Ge", "1a", 0, 0, 0], ["Ge", "2d", "1/3", "2/3", 0.5]]}}, "notes_on_the_results": {"notes": ["The electrons did not reach self-consistency."]}, "run_times": {"this_calculation": ["VASP, r²SCAN-L single point, with its SCF unconverged, 2 runs (6 atoms, 80 k-points, spin-polarised, light settings): 29 to 47 min each on 4 vCPUs.", "VASP, check of an input that wasn't run, unfinished: 1 s on 4 vCPUs (Intel Xeon).", "Together these used 5.1 vCPU-hours."]}}